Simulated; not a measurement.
{"formula": "SnTe", "space_group": "Fm-3m", "property": "relaxed structure and ground state", "method": {"name": "r²SCAN0", "program": "dft", "in_general": "The crystal is relaxed with density functional theory in a plane-wave PAW code, using r²SCAN0, a hybrid of r²SCAN with a quarter of exact exchange, with spin. DFT starts from a learned potential's guess (PET-MAD or PET-OMat) where that lies near the starting structure, and from the starting structure too where the guess goes far. A few collinear magnetic orders are tried wherever a moment survives, and the relaxation keeps the starting symmetry unless such an order lowers it. All this is at 0 K, for perfectly ordered crystals, without zero-point energy, spin–orbit coupling, a Hubbard U or long-range dispersion forces. Here r²SCAN relaxes each crystal first and searches its magnetic orders. r²SCAN0 then relaxes it again on a coarser k-mesh, and its energy is corrected to the usual mesh by the change that r²SCAN shows between the two. In HSE06, where we tested it, that leaves an error of about 2 meV per atom in an insulator, and up to 20 in a metal. Where both functionals give a crystal no moments and a gap of over 0.15 eV, and r²SCAN shows that the coarser mesh displaces its structure, that is corrected in the same way.", "caveats": ["r²SCAN0 is meant for wide gaps. In our tests, those that it put under 5 eV were 0.8 eV too wide on average.", "Spin–orbit coupling, which is left out, may narrow this gap. In our tests on 257 tellurides, pooled over methods from PBE and r²SCAN to hybrids and G₀W₀, it took 0.2 eV off the gap in the median, and up to 0.6."]}, "structure": {"cell": {"a": 6.351}, "sites": [["Sn", "4a", 0, 0, 0], ["Te", "4b", 0.5, 0.5, 0.5]], "relaxed_in": "r²SCAN0", "starting_structure": "a measured one from the Crystallography Open Database", "before_relaxation": {"space_group": "Fm-3m", "cell": {"a": 6.32}, "sites": [["Sn", "4a", 0, 0, 0], ["Te", "4b", 0.5, 0.5, 0.5]]}}, "values": {"volume_Å3_per_atom": 32.02, "density_g_per_cm3": 6.39, "formation_energy_eV_per_atom": -0.227, "band_gap_eV": 0.8, "least_direct_gap_eV": 0.8, "magnetic_order": "none"}, "measured": ["Measured at an unlisted temperature: a = 6.320 Å (Russian Journal of Inorganic Chemistry 31, 729, 1986; COD 4031692). The relaxed volume is 1.5% larger."], "notes_on_the_results": {"notes": ["Relaxed SnTe: space group Fm-3m, 2 atoms in the primitive cell, 32.02 Å³ per atom, 6.39 g/cm³", "Neighbours: Sn has 6 Te at 3.18 Å [SnTe₆ octahedron]. Te has 6 Sn at 3.18 Å.", "Formation energy: −0.227 eV per atom, from grey Sn (space group Fd-3m) and trigonal Te (space group P3_121).", "Magnetism: no moments.", "r²SCAN had relaxed the crystal to 32.30 Å³ per atom.", "Band gap (r²SCAN0): 0.80 eV, direct, at L. Spin–orbit coupling, which is left out, may narrow this gap. In our tests on 257 tellurides, pooled over methods from PBE and r²SCAN to hybrids and G₀W₀, it took 0.2 eV off the gap in the median, and up to 0.6. On this structure r²SCAN's gap is 0.11 eV, and direct. r²SCAN0 is meant for wide gaps. In our tests, those that it put under 5 eV were 0.8 eV too wide on average."]}, "run_times": {"this_calculation": ["r²SCAN single point, 4 runs (2 atoms): from 2 s (5×5×5 k-mesh, spin-polarised) to 4 s (5×5×5 k-mesh) on 4 vCPUs (Intel Xeon), summing to 10 s.", "r²SCAN relaxation (2 atoms, 7×7×7 k-mesh, 4 steps): 4 s on 4 vCPUs (Intel Xeon).", "r²SCAN0 relaxation (2 atoms, 5×5×5 k-mesh, 3 steps): 11 s on 16 vCPUs (Intel Xeon).", "r²SCAN single point with band energies, 3 runs (2 atoms, 7×7×7 k-mesh): from 1 s (bands at 15 k-points) to 2 s (bands at 3 k-points) on 4 vCPUs (Intel Xeon), summing to 5 s.", "r²SCAN0 single point (2 atoms, 6×6×6 k-mesh): 5 s on 16 vCPUs (Intel Xeon).", "r²SCAN0 single point with band energies, 2 runs (2 atoms, 6×6×6 k-mesh): 8 s (bands at 2 k-points) and 19 s (bands at 3 k-points) on 16 vCPUs (Intel Xeon).", "Together these used 13 vCPU-minutes."]}}